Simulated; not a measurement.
{"formula": "C4H14CaN2O7", "space_group": "P-1", "property": "Seebeck coefficient against doping and temperature", "of": {"carriers": "electrons"}, "method": {"name": "Boltzmann equation at a constant relaxation time, on HSE06's bands with spin–orbit coupling, as our own script fitted them to its levels and r²SCAN's", "program": "The DFT code and BoltzTraP2 26.3.1", "known_error": "In our only tests with gaps over 1 eV in r²SCAN, on three oxides and TiCoSb, whose gaps reach 2.2 eV, it fell short of all 14 measured coefficients, typically by a third. Our checks add no k-points between the lines that a note describes, so a value can occasionally be off by several times what they show, above all where many bands cross near an edge, as in a supercell."}, "notes": ["Each mass is that of one parabolic band with as many electrons and the same conductivity or Seebeck coefficient.", "While one sign of carrier conducts, the coefficient depends on how the relaxation time changes with energy, and not on its length. The second set of values has scattering in proportion to the density of states, which in doped crystals missed measurements by more, nearly always falling short, and sometimes had the wrong sign.", "The highest power factor is sought among the dopings of 10¹⁷ to 10²¹ per cm³ that give the coefficient the carriers' own sign, and leave the Fermi level within 0.5 eV of the gap.", "Doping only moves the Fermi level in the static crystal's bands, which is crude at 10²¹ per cm³. Phonon drag and polarons are left out, and whether the crystal can be so doped or so heated isn't calculated.", "The remaining notes are on the crystal's structure and ground state.", "The gap in r²SCAN+rVV10 is typically 20 to 30% too narrow, by our tests."], "caution": "Some of these results are doubtful; see the notes after them.", "structure": {"cell": {"a": 5.936, "b": 9.491, "c": 9.144, "alpha": 82.14, "beta": 88.54, "gamma": 76.95}, "sites": [["Ca", "2i", 0.2181, 0.1137, 0.3866], ["C", "2i", 0.1108, 0.8863, 0.8977], ["C", "2i", 0.0331, 0.2186, 0.0327], ["C", "2i", 0.1628, 0.4727, 0.2847], ["C", "2i", 0.4211, 0.4066, 0.3055], ["O", "2i", 0.0628, 0.9438, 0.7657], ["O", "2i", 0.1526, 0.8622, 0.4708], ["O", "2i", 0.2705, 0.9088, 0.9717], ["O", "2i", 0.4006, 0.7708, 0.2349], ["O", "2i", 0.3936, 0.056, 0.6354], ["O", "2i", 0.4412, 0.5176, 0.7484], ["O", "2i", 0.4782, 0.2792, 0.3747], ["N", "2i", -0.0237, 0.619, 0.6334], ["N", "2i", 0.2566, 0.1893, 0.1072], ["H", "2i", -0.0656, 0.3282, 0.048], ["H", "2i", 0.1296, 0.5854, 0.3099], ["H", "2i", -0.0268, 0.6097, 0.5242], ["H", "2i", 0.2033, 0.824, 0.3778], ["H", "2i", 0.1455, 0.5869, 0.668], ["H", "2i", 0.124, 0.4823, 0.1669], ["H", "2i", 0.0449, 0.2127, 0.9138], ["H", "2i", 0.2758, 0.8063, 0.5413], ["H", "2i", 0.2753, 0.0154, 0.6968], ["H", "2i", 0.3451, 0.8172, 0.134], ["H", "2i", 0.3406, 0.2698, 0.0731], ["H", "2i", 0.4379, 0.1302, 0.6879], ["H", "2i", 0.3595, 0.0992, 0.0721], ["H", "2i", 0.4601, 0.665, 0.2324]], "relaxed_in": "r²SCAN+rVV10", "starting_structure": "a measured one from the Crystallography Open Database"}, "values": {"net_doping_per_cm3": [1e+18, 1e+19, 1e+20, 1e+21], "seebeck_coefficient_microvolt_per_K": {"300 K": [-666, -467, -269, -71], "600 K": [-710, -512, -312, -106], "900 K": [-730, -532, -333, -125]}, "seebeck_coefficient_with_scattering_by_density_of_states_microvolt_per_K": {"300 K": [-673, -476, -284, -108], "600 K": [-743, -545, -346, -139], "900 K": [-758, -559, -360, -145]}, "seebeck_coefficient_by_axis_microvolt_per_K": {"best conducting": {"300 K": [-674, -476, -278, -77], "600 K": [-716, -518, -318, -110], "900 K": [-734, -535, -336, -125]}, "second": {"300 K": [-639, -441, -241, -41], "600 K": [-682, -484, -285, -86], "900 K": [-714, -516, -317, -124]}, "third": {"300 K": [-608, -409, -208, 14], "600 K": [-642, -443, -242, -29], "900 K": [-686, -488, -290, -125]}}, "conductivity_over_relaxation_time_1e18_per_ohm_m_s": {"300 K": [0.0072, 0.072, 0.71, 6.4], "600 K": [0.0066, 0.066, 0.66, 6.2], "900 K": [0.0063, 0.063, 0.62, 5.9]}, "conductivity_over_relaxation_time_by_axis_1e18_per_ohm_m_s": {"best conducting": {"300 K": [0.018, 0.18, 1.8, 17], "600 K": [0.017, 0.17, 1.7, 17], "900 K": [0.017, 0.17, 1.7, 16]}, "second": {"300 K": [0.0025, 0.025, 0.24, 1.5], "600 K": [0.0018, 0.018, 0.18, 1.3], "900 K": [0.0016, 0.016, 0.15, 1.3]}, "third": {"300 K": [0.0015, 0.015, 0.14, 0.51], "600 K": [0.00082, 0.0082, 0.077, 0.38], "900 K": [0.00058, 0.0058, 0.056, 0.36]}}, "fermi_level_above_the_conduction_band_bottom_eV": {"300 K": [-0.14, -0.08, -0.02, 0.08], "600 K": [-0.33, -0.21, -0.09, 0.08], "900 K": [-0.52, -0.34, -0.16, 0.07]}, "conductivity_mass_in_electron_masses": {"300 K": [3.9, 3.9, 3.9, 4.4], "600 K": [4.3, 4.3, 4.3, 4.6], "900 K": [4.5, 4.5, 4.5, 4.8]}, "seebeck_mass_in_electron_masses": {"300 K": [3.8, 3.8, 3.7, 2.5], "600 K": [2.7, 2.7, 2.6, 1.9], "900 K": [2.1, 2.1, 2.0, 1.6]}, "highest_power_factor_over_relaxation_time_1e10_W_per_m_K2_s": {"300 K": 6.4, "600 K": 9.3, "900 K": 11}, "doping_at_that_power_factor_per_cm3": {"300 K": 3e+20, "600 K": 4e+20, "900 K": 5e+20}, "seebeck_coefficient_at_that_power_factor_microvolt_per_K": {"300 K": -177, "600 K": -187, "900 K": -190}, "gap_of_these_bands_eV": 6.23}, "ground_state": {"method": "r²SCAN+rVV10", "program": "dft", "energy_above_hull_meV_per_atom": 76, "magnetic_order": "none"}, "notes_on_the_results": {"notes": ["The bands are r²SCAN's, corrected by a fit to HSE06's own levels at 37 k-points. Near the edges the fit misses a point that is left out of it by about 4 meV, on average.", "The bands have a gap of 6.23 eV, against a gap of 5.07 eV in r²SCAN with spin–orbit coupling.", "Within 0.3 eV of their bottom, the conduction bands have minima at the zone-boundary point k = (0, 0.5, 0) (one valley). Here k is in the reciprocal axes of the conventional cell. Valleys with a barrier of under 15 meV between them count as one. Where two bands cross, the interpolation can make the crossing look like a valley.", "The sums count the calculated bands' states within 1.2 eV of the band edges, with BoltzTraP2's limit on the Fermi function's argument (fd._FD_XMAX) set to 60. For the second set, our script finds the mean squared velocity at each energy in bins of 0.005 meV, on up to eight randomly shifted k-meshes.", "BoltzTraP2 interpolated the bands from 1,220 k-points that symmetry leaves distinct, and misses further points near the edges by about 1 meV. The crystal's lattice planes lie up to 9.2 Å apart, so each k-point near a band edge was put on a line of 16 across the zone, at right angles to those planes. As a check, the sums were repeated with lines of half as many, and with a Fourier series that is smoother from one line to the next, each time with other random shifts. That changes the given tables of Seebeck coefficients and conductivities by 1% or less, with a coefficient's size taken as at least 86 μV/K and at most 500.", "The values without an axis are for grains of all orientations side by side. In so low a symmetry the axes are the conductivity's principal ones, which are found anew at each doping and temperature. It can conduct under 5% as well along the third as it does at best, so the coefficient there is of little use.", "The remaining notes are on the crystal's structure and ground state.", "The crystal's relaxation moved far from the starting structure."]}, "run_times": {"this_property": ["r²SCAN single point, 2 runs (56 atoms): 8 s (24 k-points) and 25 s (84 k-points) on 16 vCPUs (AMD EPYC).", "r²SCAN single point with band energies, 3 runs (56 atoms, 24 k-points): from 10 s (bands at 15 k-points) to 26 s (bands at 85 k-points) on 16 vCPUs (AMD EPYC), summing to 56 s.", "r²SCAN+SOC single point with band energies, 6 runs (56 atoms, 24 k-points): from 41 s (bands at 7 k-points) to 3.4 min (bands at 70 k-points) on 16 vCPUs (Intel Xeon), summing to 12 min.", "Gaussian-process model of a hybrid's correction to the bands, 3 runs: 2 to 3 s each on 4 vCPUs (Intel Xeon), summing to 8 s.", "HSE06+SOC single point with band energies, 4 runs (56 atoms, 12 k-points, light settings): from 2.0 min (bands at 6 k-points) to 3.0 min (bands at 9 k-points) on 32 vCPUs (Intel Xeon), summing to 10 min.", "r²SCAN+SOC single point with band energies, 12 runs (56 atoms, 24 k-points): from 99 s to 5.3 min (both of those: bands at 83 k-points) on 16 vCPUs (Intel Xeon), summing to 30 min.", "BoltzTraP2, band interpolation and Boltzmann transport, 3 runs (56 atoms, 20 bands): from 36 s (612 irreducible k-points) to 52 s (1,220 irreducible k-points) on 4 vCPUs (AMD EPYC), summing to 2.3 min.", "BoltzTraP2, band interpolation and search for valleys (56 atoms, 20 bands, 238 irreducible k-points): 4 s on 4 vCPUs (AMD EPYC).", "Together these used 17 vCPU-hours."]}}